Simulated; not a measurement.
{"formula": "Y4P2Te", "space_group": "R-3m", "property": "a calculation that gave no result", "of": {"calculation": "magnetocrystalline anisotropy", "settings": {"functional": "r2SCAN", "self-consistent": false}}, "method": {"name": "magnetocrystalline anisotropy, for the crystal as relaxed in r²SCAN+rVV10", "program": "dft"}, "notes": ["The remaining notes are on the crystal's structure and ground state.", "r²SCAN+rVV10 can give a metal moments that are too large, or that the real one lacks, and can choose the wrong order."], "structure": {"cell": {"a": 4.019, "c": 39.975}, "sites": [["Y", "6c", 0, 0, 0.1284], ["Y", "6c", 0, 0, 0.2818], ["P", "6c", 0, 0, 0.4226], ["Te", "3a", 0, 0, 0]], "relaxed_in": "r²SCAN+rVV10", "starting_structure": "a calculated one from the Alexandria database"}, "ground_state": {"method": "r²SCAN+rVV10", "program": "dft", "energy_above_hull_meV_per_atom": 62, "magnetic_order": "antiferromagnetic"}, "notes_on_the_results": {"notes": ["The anisotropy is not settled, since the spins' response to spin–orbit coupling could not be solved."]}, "run_times": {"this_calculation": ["r²SCAN single point with force-theorem magnetic anisotropy, stopped by an error, 2 runs (14 atoms, 121 k-points, spin-polarised): 55 to 78 s each on 16 vCPUs (Intel Xeon)."]}}